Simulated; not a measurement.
{"formula": "Zn3BeSe4", "space_group": "I-42m", "property": "Seebeck coefficient against doping and temperature", "of": {"carriers": "electrons"}, "method": {"name": "Boltzmann equation at a constant relaxation time, on HSE06's bands with spin–orbit coupling, as our own script fitted them to its levels and r²SCAN's", "program": "The DFT code and BoltzTraP2 26.3.1"}, "notes": ["BoltzTraP2 interpolated the bands from 133 k-points that symmetry leaves distinct, and misses further points near the edges by about 1 meV.", "Each mass is that of one parabolic band with as many electrons and the same conductivity or Seebeck coefficient.", "The values without an axis are for grains of all orientations side by side.", "While one sign of carrier conducts, the coefficient depends on how the relaxation time changes with energy, and not on its length. The second set of values has scattering in proportion to the density of states, which in doped crystals missed measurements by more, nearly always falling short, and sometimes had the wrong sign.", "The highest power factor is sought among the dopings of 10¹⁷ to 10²¹ per cm³ that give the coefficient the carriers' own sign, and leave the Fermi level within 0.5 eV of the gap.", "Doping only moves the Fermi level in the static crystal's bands, which is crude at 10²¹ per cm³. Phonon drag and polarons are left out, and whether the crystal can be so doped or so heated isn't calculated.", "The remaining notes are on the crystal's structure and ground state.", "The gap in r²SCAN is typically 20 to 30% too narrow, by our tests."], "caution": "Some of these results are doubtful; see the notes after them.", "values": {"net_doping_per_cm3": [1e+18, 1e+19, 1e+20, 1e+21], "seebeck_coefficient_microvolt_per_K": {"300 K": [-263, -99, -26, null], "600 K": [-352, -169, -51, null], "900 K": [-408, -218, -80, null]}, "seebeck_coefficient_with_scattering_by_density_of_states_microvolt_per_K": {"300 K": [-214, -65, -8, null], "600 K": [-299, -122, -18, null], "900 K": [-350, -163, -28, null]}, "seebeck_coefficient_by_axis_microvolt_per_K": {"a": {"300 K": [-263, -100, -26, null], "600 K": [-352, -169, -52, null], "900 K": [-408, -218, -80, null]}, "c": {"300 K": [-263, -99, -25, null], "600 K": [-352, -168, -51, null], "900 K": [-407, -217, -78, null]}}, "conductivity_over_relaxation_time_1e18_per_ohm_m_s": {"300 K": [0.17, 1.6, 12, null], "600 K": [0.16, 1.5, 12, null], "900 K": [0.15, 1.4, 12, null]}, "conductivity_over_relaxation_time_by_axis_1e18_per_ohm_m_s": {"a": {"300 K": [0.17, 1.6, 12, null], "600 K": [0.16, 1.5, 12, null], "900 K": [0.15, 1.5, 12, null]}, "c": {"300 K": [0.16, 1.5, 12, null], "600 K": [0.15, 1.5, 11, null], "900 K": [0.14, 1.4, 11, null]}}, "fermi_level_above_the_conduction_band_bottom_eV": {"300 K": [-0.01, 0.09, 0.41, null], "600 K": [-0.08, 0.07, 0.4, null], "900 K": [-0.17, 0.03, 0.38, null]}, "conductivity_mass_in_electron_masses": {"300 K": [0.17, 0.18, 0.23, null], "600 K": [0.18, 0.19, 0.23, null], "900 K": [0.19, 0.2, 0.24, null]}, "seebeck_mass_in_electron_masses": {"300 K": [0.16, 0.17, 0.18, null], "600 K": [0.17, 0.17, 0.19, null], "900 K": [0.17, 0.17, 0.2, null]}, "highest_power_factor_over_relaxation_time_1e10_W_per_m_K2_s": {"300 K": 1.6, "600 K": 4.4, "900 K": 8.0}, "doping_at_that_power_factor_per_cm3": {"300 K": 6e+18, "600 K": 2e+19, "900 K": 3e+19}, "seebeck_coefficient_at_that_power_factor_microvolt_per_K": {"300 K": -131, "600 K": -137, "900 K": -134}, "gap_of_these_bands_eV": 2.84}, "structure": {"cell": {"a": 5.542, "c": 11.049}, "sites": [["Zn", "2a", 0, 0, 0], ["Zn", "4d", 0, 0.5, 0.25], ["Be", "2b", 0, 0, 0.5], ["Se", "8i", 0.2342, 0.2342, 0.3815]], "relaxed_in": "r²SCAN", "starting_structure": "a calculated one from the Alexandria database"}, "ground_state": {"method": "r²SCAN", "program": "dft", "energy_above_hull_meV_per_atom": 10, "magnetic_order": "none"}, "notes_on_the_results": {"notes": ["The bands are r²SCAN's, corrected by a fit to HSE06's own levels at 37 k-points. Near the edges the fit misses a point that is left out of it by about 1 meV, on average.", "The bands have a gap of 2.84 eV, against a gap of 2.34 eV in r²SCAN with spin–orbit coupling.", "Within 0.3 eV of their bottom, the conduction bands have minima at Γ (one valley).", "A null Seebeck coefficient at one doping is where the Fermi level would lie over 0.5 eV beyond the gap, which wasn't calculated."], "on_the_method": {"known_error": "In our only tests with gaps over 1 eV in r²SCAN, on three oxides and TiCoSb, whose gaps reach 2.2 eV, it fell short of all 14 measured coefficients, typically by a third."}}, "run_times": {"this_property": ["r²SCAN+SOC single point with band energies, 3 runs (8 atoms, 75 k-points): from 17 s (bands at 30 k-points) to 49 s (bands at 78 k-points) on 16 vCPUs (AMD EPYC), summing to 83 s.", "r²SCAN+SOC single point with band energies, 3 runs (8 atoms, 75 k-points): from 24 s (bands at 3 k-points) to 25 s (bands at 4 k-points) on 4 vCPUs (AMD EPYC), summing to 73 s.", "Gaussian-process model of a hybrid's correction to the bands, 3 runs: 1 s each on 4 vCPUs (Intel Xeon), summing to 3 s.", "HSE06+SOC single point with band energies, 2 runs (8 atoms, 3×3×3 k-mesh, light settings): 2.6 min (bands at 13 k-points) and 2.7 min (bands at 18 k-points) on 16 vCPUs (AMD EPYC).", "BoltzTraP2, band interpolation and Boltzmann transport (8 atoms, 10 bands, 133 irreducible k-points): 8 s on 4 vCPUs (Intel Xeon).", "BoltzTraP2, band interpolation and search for valleys (8 atoms, 10 bands, 133 irreducible k-points): 7 s on 4 vCPUs (Intel Xeon).", "Together these used 1.9 vCPU-hours."]}}